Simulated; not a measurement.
{"property": "charge levels of a point defect", "host": "polar orthorhombic HfO₂", "formula": "HfO2", "space_group": "Pca2_1", "defect": "Sc on a site of Hf", "symbol": "Sc_Hf", "method": "The defects' values and the gaps are calculated by DFT, and not measured. The main ones are the hybrid HSE06's, with PBE0's and r²SCAN's beside them where those were obtained. The program is the DFT code, a plane-wave PAW code, at 420 eV, with one mean-value k-point in each supercell. In every functional the cell is held at r²SCAN's lattice, and the host's sites and the distances between them are r²SCAN's. At each charge r²SCAN relaxed many starts in the small cell (sites, bonds made or broken, spins and random moves), and the best of those in the main cell. HSE06 then relaxed the best few at the charges that might be stable, with further starts where a carrier might settle on one atom. PBE0, whose gap is wider, relaxed HSE06's lowest states again. Charged cells have Kumagai and Oba's correction (Phys. Rev. B 89, 195205), by our own code, with the static permittivity. Band edges are the perfect crystal's in the same functional, a hybrid's from a coarse mesh plus r²SCAN's change to a fine one, and they aren't shifted to the measured gap. As a check of the size, r²SCAN's lowest structures were relaxed again in the large cell. There is no spin–orbit coupling, dispersion term or vibrational energy. Each run's spin is collinear and fixed. Open shells with no net spin were tried only on dangling bonds in a covalent crystal, or where some moments had turned over by themselves. Holes on separate anions were mostly tried only with parallel spins, so their net spin is undecided.", "known_error": "Against 60 measured levels of pairs, most of them in Si and none a deep one in an oxide, this method's HSE06 missed by 0.09 eV on average and by at most 0.42, so close levels or spins may be in the wrong order, and 14 of the 60 came out metastable or at or beyond a band's edge. Against 18 measured binding energies HSE06 missed by 0.21 eV on average and by at most 0.74, nearly always binding too strongly. Other functionals' values weren't checked against measurements. Levels in wide-gap oxides and nitrides are probably less sure, since they move with the share of exact exchange. The large cell moved about 95% of r²SCAN's levels and bindings by 0.09 eV or less, though it tends to move a layered host's further. Searching 61 defects again, with three times the random moves, found a lower state in HSE06 for 5 of them, by 0.2 to 0.5 eV, and at 7 of 183 stable charges.", "definitions": "Each charge has the lowest sites, shape and spin that were found for it, so a level may join states on unlike sites. Levels are thermodynamic. Stable charges, structures and unlabelled values are HSE06's. A level at or just beyond an edge is of a localised state, and may lie inside the real gap, above all where HSE06's is too narrow. Another functional's values are for the same charges, from its own valence band, and may lie outside its own gap. They're left out where no such state was obtained in it, or its lowest isn't counted. A state isn't counted if a carrier has over 30% of its weight spread on the far half of the atoms, so shallow, hydrogen-like levels are missing, and such a donor or acceptor shows as charged across the gap. Nor is one in which the host breaks down at an extreme charge, by joining its anions with more holes than the parts bring or by further atoms leaving their sites, though most that have a milder charge's shape do count, as do most pairs with v_O at +2. Such states weren't searched in full. A state's energy is its cell's less the perfect cell's, with its electrons exchanged at the valence band's top and no reservoir for its atoms. Its nearest atoms are in Å from its middle. An atom's moment is the spin in its share of the cell, which can be a neighbour's dangling bond's. A small v is a vacancy.", "notes_with_values_in_HSE06_unless_they_name_another_method": ["At charges of +5 and above the search is much less sure in this polar host. In HSE06, like defects in polar HfO₂ and Hf₀.₅Zr₀.₅O₂ differed there by up to 2 eV.", "Some of these results are doubtful; see the notes after them."], "band_gap_eV": {"HSE06": 6.08, "PBE0": 6.85, "r2SCAN": 4.94}, "stable_charges_in_HSE06": [1, 0, -1], "charge_transition_levels": [{"transition": "(+1/0)", "above_valence_band_eV": {"HSE06": 0.51, "PBE0": 0.89, "r2SCAN": -0.1, "r2SCAN_in_the_large_cell": -0.1}, "below_conduction_band_in_HSE06_eV": 5.58}, {"transition": "(0/-1)", "above_valence_band_eV": {"HSE06": 0.71, "PBE0": 1.1, "r2SCAN": 0.07, "r2SCAN_in_the_large_cell": 0.08}, "below_conduction_band_in_HSE06_eV": 5.37}], "states": [{"method": "HSE06", "charge": 1, "stable_for_fermi_levels_eV": [0.0, 0.51], "net_spin_μB": 2, "structure": "One Sc lies on a 7-fold site of Hf, with 7 O at 2.07 to 2.27 Å. Its largest moments, in μB, are 0.81 on O and 0.81 on O.", "energy_eV": {"HSE06": 13588.091}, "of_which_Kumagai_Oba_correction_eV": -0.071, "nearest_atoms": ["Sc 0.00 0.00 0.00", "O -1.06 -1.27 -1.26", "O 1.42 -0.80 1.32", "O -1.62 1.19 -0.69", "O 0.95 1.78 -0.72", "O -1.20 -1.18 1.32", "O 1.62 -0.83 -1.25", "O -0.50 1.23 1.84"], "next_state_found": {"method": "HSE06", "higher_by_eV": {"HSE06": 0.11}, "net_spin_μB": 2, "structure": "One Sc lies on a 7-fold site of Hf, with 7 O at 2.03 to 2.30 Å. Its largest moments, in μB, are 0.85 on O and 0.83 on O."}}, {"method": "HSE06", "charge": 0, "stable_for_fermi_levels_eV": [0.51, 0.71], "net_spin_μB": 1, "structure": "One Sc lies on a 7-fold site of Hf, with 7 O at 2.10 to 2.30 Å. Its largest moments, in μB, are 0.82 on O.", "energy_eV": {"HSE06": 13588.6}, "of_which_Kumagai_Oba_correction_eV": 0, "nearest_atoms": ["Sc 0.00 0.00 0.00", "O -1.47 0.88 1.21", "O 1.18 1.28 1.22", "O 1.03 1.30 -1.34", "O 1.64 -1.13 -0.80", "O -0.96 -1.75 -0.81", "O 0.48 -1.12 1.78", "O -1.65 0.88 -1.35"], "next_state_found": {"method": "HSE06", "higher_by_eV": {"HSE06": 0.09}, "net_spin_μB": 1, "structure": "One Sc lies on a 7-fold site of Hf, with 7 O at 2.05 to 2.27 Å. Its largest moments, in μB, are 0.79 on O."}}, {"method": "HSE06", "charge": -1, "stable_for_fermi_levels_eV": [0.71, 6.08], "net_spin_μB": 0, "structure": "One Sc lies on a 7-fold site of Hf, with 7 O at 2.06 to 2.34 Å.", "energy_eV": {"HSE06": 13589.312}, "of_which_Kumagai_Oba_correction_eV": 0.216, "nearest_atoms": ["Sc 0.00 0.00 0.00", "O -0.90 -1.69 -0.76", "O -1.42 1.00 1.24", "O 0.54 -0.99 1.84", "O 1.75 -1.00 -0.77", "O 1.07 1.40 -1.31", "O 1.23 1.39 1.25", "O -1.62 1.04 -1.32"]}], "search": {"charges_tried": [-8, -7, -6, -5, -4, -3, -2, -1, 0, 1, 2], "r2SCAN_relaxations_in_the_small_cell": 629, "r2SCAN_relaxations_in_the_main_cell": 66, "HSE06_relaxations": 46}, "host_crystal": {"lattice": "relaxed in r²SCAN", "primitive_cell_Å": ["0.0000 5.0304 0.0000", "0.0000 0.0000 5.0591", "5.2463 0.0000 0.0000"], "atoms_Å": ["Hf 0.1704 1.1720 0.0018", "Hf 5.0759 3.8585 2.5313", "Hf 2.4527 1.1720 2.5313", "Hf 2.7936 3.8585 0.0018", "O 0.6975 2.1630 1.8247", "O 4.5489 2.8675 4.3542", "O 1.9257 2.1630 4.3542", "O 3.3206 2.8675 1.8247", "O 1.2181 4.8348 3.7957", "O 4.0283 0.1956 1.2662", "O 1.4051 4.8348 1.2662", "O 3.8412 0.1956 3.7957"], "static_permittivity_in_r2SCAN_xx_yy_zz": [19.2, 23.7, 22.0], "supercells": {"small": {"atoms": 96, "nearest_image_Å": 10.5}, "main": {"atoms": 144, "nearest_image_Å": 12.4, "matrix": [[-2, 1, -1], [1, -2, -1], [-1, -2, 1]], "k_point": [0.188, 0.187, -0.25]}, "large": {"atoms": 312, "nearest_image_Å": 16}}}, "notes_on_the_results": {"notes_with_values_in_HSE06_unless_they_name_another_method": ["In HSE06 this host's cell holds several electrons about 0.5 eV under the conduction band even around isovalent Zr, so a level within 0.7 eV of that band may be partly the host's own.", "As the cell gives it, Sc_Hf would also take the charge -5 within 0.7 eV of the conduction band. That isn't counted, as those electrons may be the host's own, and so may those of any level as near to that band.", "Sc_Hf(+1) has a state in which atoms of the host have joined or left their sites to take the further holes, which isn't counted. It would lie under the less positive charges for a Fermi level below 0.88 eV. The state that is given lies 0.53 eV above it.", "Sc_Hf(+2) has a state in which atoms of the host have joined or left their sites to take the further holes, which isn't counted. It would lie under the less positive charges for a Fermi level below 0.80 eV.", "In HSE06 the host traps a hole by itself, 0.30 eV from the band's edge, so a further one that a defect holds no more than 0.05 eV deeper isn't counted."]}, "run_times": ["search of many r²SCAN relaxations, four at a time, in the small cell, 11 runs (96 atoms): 1,193 to 5,014 s each on 16 vCPUs (AMD EPYC).", "r²SCAN relaxation, in the main cell, 67 runs: 77 to 1,055 s each on 8 vCPUs (AMD EPYC, Intel Xeon).", "HSE06 band edges, in the primitive cell (12 atoms): 27 s on 32 vCPUs (AMD EPYC).", "r²SCAN band edges, in the primitive cell, 2 runs (12 atoms): 8 to 29 s each on 32 vCPUs (AMD EPYC).", "HSE06 relaxation, in the main cell, 47 runs: 7 to 25 s each on one H100.", "r²SCAN relaxation, in the large cell, 10 runs: 5 to 44 s each on one H100.", "PBE0 relaxation, in the main cell, 11 runs: 6 to 22 s each on one H100.", "PBE0 band edges, in the primitive cell (12 atoms): 25 s on 32 vCPUs (AMD EPYC)."]}